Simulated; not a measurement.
{"formula": "Ni2Pd6Ag", "space_group": "P-6m2", "property": "Bader charges", "method": {"name": "r²SCAN, with Bader's analysis of the density", "program": "our DFT code", "known_error": "In our tests on over 100 crystals, our DFT code's and VASP's mean charges of an element differed by 0.01 e in the median, and by about 0.3 e at most, in perchlorates, where our DFT code's match a calculation with all the electrons."}, "notes": ["Sites are numbered by element in the order of the structure's list, and are given only where an element's atoms differ by 0.05 e or more.", "A Bader charge is not an oxidation state: in a salt it's usually smaller, and in an alloy it also counts how the atoms share the space.", "Our own script averages the atoms' charges, and gives any maximum of the density on a bond between two like atoms of a non-metal or metalloid to those atoms.", "Electrons between the atoms, as in an electride, count as an atom's unless the density has a maximum there.", "The remaining notes are on the crystal's structure and ground state.", "r²SCAN can give a metal moments that are too large, or that the real one lacks, and can choose the wrong order."], "structure": {"cell": {"a": 2.75, "c": 20.127}, "sites": [["Ni", "2g", 0, 0, 0.3348], ["Pd", "2g", 0, 0, 0.1178], ["Pd", "2h", "1/3", "2/3", 0.2332], ["Pd", "2h", "1/3", "2/3", 0.4342], ["Ag", "1c", "1/3", "2/3", 0]], "relaxed_in": "r²SCAN", "starting_structure": "a calculated one from the Alexandria database"}, "values": {"mean_charges_e": {"Ni": 0.35, "Pd": -0.14, "Ag": 0.12}, "charges_of_unlike_sites_e": {"Pd1": -0.08, "Pd2": -0.15, "Pd3": -0.18}, "mean_basin_volumes_Å3": {"Ni": 11.2, "Pd": 15.7, "Ag": 15.2}}, "ground_state": {"method": "r²SCAN", "program": "our DFT code", "energy_above_hull_meV_per_atom": 83, "magnetic_order": "antiferromagnetic"}, "run_times": {"this_property": ["Our DFT code, r²SCAN single point with Bader charges (18 atoms, 648 k-points, spin-polarised): 3.4 min on 16 vCPUs (Intel Xeon)."]}}